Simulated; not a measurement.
{"formula": "Mn3O5F", "space_group": "C2/m", "property": "Bader charges", "method": {"name": "r²SCAN+U (U = 1.7 eV on Mn), with Bader's analysis of the density", "program": "our DFT code", "known_error": "In our tests on over 100 crystals, our DFT code's and VASP's mean charges of an element differed by 0.01 e in the median, and by about 0.3 e at most, in perchlorates, where our DFT code's match a calculation with all the electrons."}, "notes": ["Sites are numbered by element in the order of the structure's list, and are given only where an element's atoms differ by 0.05 e or more.", "A Bader charge is not an oxidation state: in a salt it's usually smaller, and in an alloy it also counts how the atoms share the space.", "Our own script averages the atoms' charges, and gives any maximum of the density on a bond between two like atoms of a non-metal or metalloid to those atoms.", "Electrons between the atoms, as in an electride, count as an atom's unless the density has a maximum there.", "The remaining notes are on the crystal's structure and ground state.", "r²SCAN+U can choose the wrong magnetic order, or give one to a crystal that really has none."], "caution": "The crystal's structure or ground state is in some doubt; see the notes after the results.", "structure": {"cell": {"a": 8.751, "b": 6.22, "c": 7.041, "beta": 112.95}, "sites": [["Mn", "2a", 0, 0, 0], ["Mn", "2c", 0, 0, 0.5], ["Mn", "4i", 0.3308, 0, 0.3442], ["Mn", "4i", 0.3427, 0, 0.8215], ["O", "4g", 0, 0.3064, 0], ["O", "4i", 0.1042, 0, 0.2987], ["O", "4i", 0.439, 0, 0.6293], ["O", "8j", 0.1679, 0.1939, 0.6699], ["F", "4i", 0.2493, 0, 0.0392]], "relaxed_in": "r²SCAN+U (U = 1.7 eV on Mn)", "starting_structure": "a calculated one from the Materials Project"}, "values": {"mean_charges_e": {"Mn": 2.01, "O": -1.06, "F": -0.74}, "charges_of_unlike_sites_e": {"Mn1": 1.91, "Mn2": 2.04, "Mn3": 2.02, "Mn4": 2.03, "O1": -1.07, "O2": -1.08, "O3": -1.02, "O4": -1.06}, "mean_basin_volumes_Å3": {"Mn": 7.0, "O": 11.3, "F": 10.6}}, "ground_state": {"method": "r²SCAN+U", "program": "our DFT code", "energy_above_hull_meV_per_atom": 40, "magnetic_order": "ferromagnetic", "kind_of_order_is_decided_in_this_method": false}, "notes_on_the_results": {"notes": ["The remaining notes are on the crystal's structure and ground state.", "Another structure of this formula, one from the Materials Project in space group P-1, lies 6 meV per atom below the crystal.", "The crystal comes out as a metal with its U, which suits insulators: a U favours moments, and an order of charges or orbitals that would open a gap can be missed."]}, "run_times": {"this_property": ["Our DFT code, r²SCAN+U single point with Bader charges (18 atoms, 486 k-points, spin-polarised): 42 s on 16 vCPUs (AMD EPYC)."]}}